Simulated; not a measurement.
{"formula": "Cs2AgCrBr6", "space_group": "Fm-3m", "property": "magnetocrystalline anisotropy and orbital moments", "method": {"name": "r²SCAN with spin–orbit coupling, in the projected form, by second variation", "program": "dft", "known_error": "On insulators with first-row d³ or high-spin d⁵ ions in our tests, it missed the measured anisotropy by up to 0.35 meV per magnetic atom. On eight of those in the DFT code, second variation missed by up to 0.13 meV, which was half of that crystal's measured value, and gave the wrong sign for one with a tiny anisotropy. r²SCAN has no unique form for spins that can tilt. On 60 random magnets with small cells, in the DFT code but with older PAW data and coarser k-meshes, the spin–orbit part in its multicollinear form, which we trust less, differed from the projected form's by a median of 21%, and had the other sign for 6. In the projected form, second variation came within 10% of self-consistent runs for 56 of the 58 of those that had both."}, "notes": ["Spin–orbit coupling is added to the collinear state by second variation. In r²SCAN the spin moments within atomic spheres are Cr ±2.91 μB. This calculation leaves out the U, so its moments and gap differ from the ground state's. Without spin–orbit coupling, and on a rough k-mesh, the gap is about 1.8 eV.", "The anisotropy is for 0 K, and includes the dipolar energy. We haven't tested the orbital moments against measurements.", "The remaining notes are on the crystal's structure and ground state.", "In our tests on five chlorides and bromides, the gap in r²SCAN with a U was up to 1.5 eV too narrow.", "r²SCAN+U+rVV10 can choose the wrong magnetic order, or give one to a crystal that really has none."], "values": {"anisotropy_constant_MJ_per_m3": -0.028, "anisotropy_energy_meV_per_magnetic_atom": -0.052, "easy_plane_at_right_angles_to": "c", "direction_is_clear_of_the_known_error": false, "orbital_moments_μB": {"spins along c": {"Ag": 0.003, "Cr": 0.009, "Br": 0.002}, "spins along a": {"Ag": 0.0, "Cr": 0.009, "Br": 0.002}}}, "structure": {"cell": {"a": 10.682}, "sites": [["Cs", "8c", 0.25, 0.25, 0.25], ["Ag", "4a", 0, 0, 0], ["Cr", "4b", 0.5, 0.5, 0.5], ["Br", "24e", 0.2625, 0, 0]], "relaxed_in": "r²SCAN+U+rVV10 (U = 1 eV on Cr)", "starting_structure": "a calculated one from the Alexandria database"}, "ground_state": {"method": "r²SCAN+U+rVV10", "program": "dft", "energy_above_hull_meV_per_atom": 3, "magnetic_order": "antiferromagnetic"}, "notes_on_the_results": {"notes": ["In the calculated order, spins are opposed in 2/3 of the Cr–Cr pairs at 7.55 Å and in none at 10.68 Å. The real crystal's pattern can be another.", "The spins come out lying in the plane at right angles to c. Along c they cost 0.052 meV per magnetic atom more, so K = −0.0275 MJ/m³, to within about 0.0016 from the k-points and their smearing. In our tests on insulators semilocal functionals have missed by as much as this K, so which direction is easiest is in some doubt. The order has less symmetry than the crystal, and this is for the domain whose spins are reversed by the shortest step along [011] and kept by that along [110].", "In meV per magnetic atom, the energy along a less that along c is made of −0.048 from spin–orbit coupling in second variation and −0.005 from the dipolar fields between the atoms (without a sample's shape). Half the change in each element's spin–orbit energy is Cs +0.001, Ag −0.009, Cr −0.007, Br −0.032. That splits what two elements cause together equally between them, and would add up to the first part if second order were exact.", "Orbital moments are means over a site's atoms, projected on orthogonalised (Löwdin) atomic orbitals, in second variation, and positive where parallel to the atom's spin.", "The dipolar part is summed over the spin density of the run without spin–orbit coupling. It leaves out each atom's field on itself, taking an atom to be all the points that lie nearest to it.", "In its projected form, r²SCAN sees the spin density only along the direction that is being tested, so a tilt of the spins away from that direction has no exchange field.", "The finest k-mesh has 216 points, with a smearing of 0.05 eV. The directions are compared by their free energies at that smearing. The PAW data and the cutoff, of 528 eV, are the defaults of the DFT code."]}, "run_times": {"this_property": ["r²SCAN single point (20 atoms, 3×3×3 k-mesh, spin-polarised): 15 s on 8 vCPUs (Intel Xeon).", "NumPy and SciPy, dipolar sum over the spin density: 15 s on 8 vCPUs (Intel Xeon).", "r²SCAN single point with force-theorem magnetic anisotropy, continued from the converged state (20 atoms, 3×3×3 k-mesh, 6×6×6 k-mesh for the non-self-consistent bands, spin-polarised): 3.2 min on 8 vCPUs (Intel Xeon).", "Together these used 29 vCPU-minutes."]}}